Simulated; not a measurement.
{"formula": "Na2MgI2Br2", "space_group": "Cmmm", "property": "relaxed structure and formation energy", "method": {"name": "r²SCAN+rVV10", "program": "dft"}, "notes": ["A learned potential took the relaxation's first steps, and DFT finished it. No distortion of lower symmetry was looked for, except any that an order of spins or orbitals brings, so the crystal may be unstable against one.", "The values with spin–orbit coupling rest on a further run, with no atom moved. All the others leave it out.", "The hull is built from a list of measured and predicted phases of these elements, in the same method. Most of those were relaxed by a learned potential and then loosely by DFT, which in a few left the potential's cell as it was.", "The formation energy is relative to bcc Na, hcp Mg, solid I₂ and solid Br₂.", "Our list of phases has no other structure of this formula, so none was compared.", "The gap of a halide in r²SCAN+rVV10 is typically 25 to 35% too narrow, by our tests.", "With spin–orbit coupling a gap in r²SCAN+rVV10 is usually too narrow, so it needn't be nearer the real one than the gap without."], "values": {"formation_energy_eV_per_atom": -1.55, "energy_above_hull_meV_per_atom": 24, "cohesive_energy_eV_per_atom": 2.97, "band_gap_eV": 4.32, "gap_is_direct": true, "least_direct_gap_eV": 4.32, "density_g_per_cm3": 3.75, "volume_Å3_per_atom": 30.58, "magnetic_order": "none", "formation_energy_with_spin_orbit_eV_per_atom": -1.54, "band_gap_with_spin_orbit_eV": 4.12, "least_direct_gap_with_spin_orbit_eV": 4.18, "dimensions_of_bonding": 3, "is_polar": false, "nearest_neighbours_Å": {"Mg–Br": 2.72, "Mg–I": 2.93, "Na–Br": 2.96}, "neighbours": {"Na": "4 Br at 2.96 Å and 2 I at 3.12 Å [NaBr₄I₂ octahedron, angles 82 to 98°]", "Mg": "2 Br at 2.72 Å and 4 I at 2.93 Å [MgBr₂I₄ octahedron]", "I": "2 Mg at 2.93 Å and 2 Na at 3.12 Å", "Br": "1 Mg at 2.72 Å and 4 Na at 2.96 Å"}, "lowest_mixture_of_other_formulas": [{"formula": "NaI", "space_group": "Fm-3m", "share_of_atoms": 0.571, "formation_energy_eV_per_atom": -1.472, "structure_is_from": "the Materials Project"}, {"formula": "MgBr2", "space_group": "P-3m1", "share_of_atoms": 0.429, "formation_energy_eV_per_atom": -1.71, "structure_is_from": "the Materials Project"}], "energy_above_that_mixture_meV_per_atom": 24}, "structure": {"cell": {"a": 8.278, "b": 12.478, "c": 4.144}, "sites": [["Na", "4e", 0.25, 0.25, 0], ["Mg", "2c", 0.5, 0, 0.5], ["I", "4g", 0.2501, 0, 0], ["Br", "4j", 0, 0.2821, 0.5]], "relaxed_in": "r²SCAN+rVV10", "before_relaxation": {"source": "a calculated one, made by putting other elements into a structure from the Materials Project or the Crystallography Open Database and relaxing it with the learned potential PET-OMat", "space_group": "Cmmm", "cell": {"a": 8.522, "b": 12.827, "c": 4.208}, "sites": [["Na", "4e", 0.25, 0.25, 0], ["Mg", "2c", 0.5, 0, 0.5], ["I", "4g", 0.2567, 0, 0], ["Br", "4j", 0, 0.2861, 0.5]]}}, "notes_on_the_results": {"notes": ["Through its 2 I and 4 Br, Na shares edges with 4 Na and 4 Mg, and corners with 6 Na (Na–Br/I–Na 164 to 180°). Through its 4 I and 2 Br, Mg shares edges with 8 Na and 2 Mg.", "No moments survive from a start with parallel spins.", "The band gap is direct, at the zone-boundary point k = (0, 1, 0.5). Here k is in the reciprocal axes of the conventional cell."], "on_the_method": {"known_error": "On compounds with a large volume per atom in our tests, it missed measured formation enthalpies by 0.06 eV per atom and volumes by 1.7% on average. Its competing phases and elements may have used any of our builds. Put on one zero, their energies agreed within 0.13 meV per atom in nine of ten, but about one magnetic run in fifty ended in another state."}}, "run_times": {"relaxation_and_ground_state": ["The learned potential PET-MAD, first guess at the structure, which DFT may not use (7 atoms): 8 s on 4 vCPUs (AMD EPYC).", "r²SCAN+rVV10 single point, 3 runs (7 atoms): from 5 s (54 k-points, spin-polarised) to 6 s (32 k-points) on 4 vCPUs, summing to 16 s.", "r²SCAN+rVV10 relaxation (7 atoms, 54 k-points, 6 steps): 6 s on 4 vCPUs (AMD EPYC).", "r²SCAN+rVV10 single point with band energies, 2 runs (7 atoms, 54 k-points): 6 s (bands at 77 k-points) and 11 s (bands at 9 k-points) on 4 vCPUs.", "r²SCAN+rVV10+SOC single point with band energies, 2 runs (7 atoms, 32 k-points): 6 s (bands at 10 k-points) and 6 s (with a search for the band edges over many further k-points) on 16 vCPUs (Intel Xeon).", "Together these used 6.3 vCPU-minutes."]}}